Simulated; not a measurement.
{"formula": "La3PdPt2Pb3", "space_group": "P-62m", "property": "orbital make-up of the electronic states", "method": {"name": "r²SCAN, with Löwdin's projections of the states", "program": "our DFT code", "known_error": "In our tests on 61 crystals, our DFT code and VASP agreed within 0.05 eV on a centre and 1 point on a share nine times in ten, but another choice of orbitals often changes a share by 10 to 60% of itself, and typically moves a centre by 0.1 eV, or by 0.3 for an early metal's d and 0.7 for a metal's p."}, "notes": ["Our DFT code projects the states on free atoms' orbitals, made orthogonal by Löwdin's method, and our own script averages over energy, so counts and shares are approximate.", "A shell's centre is the mean energy of the middle 80% of its filled states, over all its element's atoms, and its marks are the means around their 10% and 90% points. Its count includes its share of the bonds, so a formally empty shell has one too.", "Energies are from the Fermi level, and states are counted down to −12 eV, or −17 for La 5d, Pb 6s and Pb 6p. A shell may have gaps between its marks, so its centre is a mean and needn't be a level. Weight in a distant band can pull a mark far out, and the centre too.", "Densities of states are of both spins, and are converged to about 5%, except beside narrow peaks and in dips. Those at the Fermi level are averaged over about 0.1 eV, so beside a steep edge they take in its tail.", "The rest of the states lies in shells that aren't named, such as most elements' outer s, or in no orbital, as between the atoms. Most metals' empty p shells aren't projected on, so their neighbours' counts and shares take in part of that weight.", "The d shell of La is wide enough to take in part of the neighbours' states, so its weight in the filled states and at the Fermi level can be too high.", "The f shell of La is empty in the free atom, so its count is mixed in from other states, and its weight in the filled states and at the Fermi level depends much on the projection.", "These states are calculated without spin–orbit coupling, which would split Pb 6p and Pt 5d."], "structure": {"cell": {"a": 7.879, "c": 4.189}, "sites": [["La", "3f", 0.4137, 0, 0], ["Pd", "1a", 0, 0, 0], ["Pt", "2d", "1/3", "2/3", 0.5], ["Pb", "3g", 0.7488, 0, 0.5]], "relaxed_in": "r²SCAN", "starting_structure": "a calculated one from the Open Quantum Materials Database"}, "values": {"filled_shells": {"La 5d": {"electrons_per_atom": 2.1, "centre_eV": -2.61, "lower_mark_eV": -6.4, "upper_mark_eV": -0.5}, "La 4f": {"electrons_per_atom": 0.2, "centre_eV": -2.01, "lower_mark_eV": -4.0, "upper_mark_eV": -0.4}, "Pd 4d": {"electrons_per_atom": 9.3, "centre_eV": -3.33, "lower_mark_eV": -4.2, "upper_mark_eV": -2.2}, "Pt 5d": {"electrons_per_atom": 9.0, "centre_eV": -3.35, "lower_mark_eV": -4.0, "upper_mark_eV": -2.4}, "Pb 6s": {"electrons_per_atom": 1.5, "centre_eV": -8.93, "lower_mark_eV": -10.2, "upper_mark_eV": -4.5}, "Pb 6p": {"electrons_per_atom": 2.6, "centre_eV": -2.58, "lower_mark_eV": -4.9, "upper_mark_eV": -0.6}}, "states_at_the_fermi_level_per_eV_per_atom": 0.42, "mean_states_per_eV_per_atom_in_ranges_from_the_fermi_level": {"−1.5 to 0 eV": 0.55, "−0.3 to 0 eV": 0.33, "0 to 0.3 eV": 0.4, "0 to 1.5 eV": 0.63}, "shares_at_the_fermi_level_percent": {"La 5d": 34, "Pb 6p": 27, "Pd 4d": 8, "Pt 5d": 6, "Pb 6s": 5, "La 4f": 5, "the rest": 15}, "states_at_the_fermi_level_per_eV_per_atom_of_its_element": {"La 5d": 0.42, "La 4f": 0.064, "Pd 4d": 0.28, "Pt 5d": 0.12, "Pb 6s": 0.068, "Pb 6p": 0.34}}, "ground_state": {"method": "r²SCAN", "program": "our DFT code", "energy_above_hull_meV_per_atom": 0, "magnetic_order": "none"}, "notes_on_the_results": {"notes": ["Within 1.5 eV of the Fermi level the density of states, per eV and atom and averaged over about 0.1 eV, is highest (0.90) at +1.25 eV. Within 1.5 eV of the Fermi level it is lowest (0.31) at −0.20 eV."]}, "run_times": {"this_property": ["Our DFT code, r²SCAN single point with density of states (9 atoms, 225 k-points, 1,600-point k-mesh for the density of states): 24 s on 16 vCPUs (AMD EPYC)."]}}